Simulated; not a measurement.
{"formula": "C13H13ClN4O", "space_group": "P-1", "property": "effective masses", "method": {"name": "r²SCAN+rVV10 without spin–orbit coupling or phonons, as the bare bands' conductivity masses, averaged over each edge's carriers at 300 K", "program": "The DFT code and BoltzTraP2 26.3.1"}, "notes": ["A carrier's mass is the harmonic mean over directions.", "The distance to the next band is the least at one k-point, among the states within 0.1 eV of the edge.", "A density-of-states mass gives the effective density of states at 300 K, and can lie under the conductivity mass where a band isn't parabolic.", "Values are capped at 50 mₑ. A heavier mass is only rough, and the interpolation's noise can make it far too light.", "Coordinates of k are in the reciprocal axes of the conventional cell.", "The remaining notes are on the crystal's structure and ground state.", "In a crystal of molecules, the gap in r²SCAN+rVV10 was typically 35 to 45% narrower than by G₀W₀ in our tests."], "values": {"electron_mass_mₑ": 6.1, "electron_masses_by_direction_mₑ": {"at 6° from a": 3.0, "at 20° from the normal to the ac plane": 7.9, "at 20° from c": 33}, "electron_density_of_states_mass_mₑ": 5.2, "effective_density_of_conduction_states_at_300_K_per_cm3": 2.9e+20, "conduction_bottom_at": "zone-boundary point k = (0, 0.5, 0.5)", "distance_to_the_next_conduction_band_eV": 0.03, "hole_mass_mₑ": 8.1, "hole_masses_by_direction_mₑ": {"at 2° from a": 3.3, "at 9° from [01−1]": 17, "at 16° from [011]": "over 50"}, "hole_density_of_states_mass_mₑ": 8.8, "effective_density_of_valence_states_at_300_K_per_cm3": 6.5e+20, "valence_top_at": "Γ", "distance_to_the_next_valence_band_eV": 0.12}, "structure": {"cell": {"a": 8.044, "b": 8.755, "c": 9.086, "alpha": 82.39, "beta": 82.4, "gamma": 73.92}, "sites": [["C", "2i", 0.0035, 0.0148, 0.1867], ["C", "2i", 0.0525, 0.2234, 0.6645], ["C", "2i", 0.0667, 0.371, 0.6945], ["C", "2i", 0.0877, 0.2413, 0.0961], ["C", "2i", 0.1426, 0.1555, 0.5369], ["C", "2i", 0.1766, 0.9, 0.8247], ["C", "2i", 0.175, 0.4474, 0.5996], ["C", "2i", 0.2003, 0.7351, 0.8606], ["C", "2i", 0.2421, 0.7722, 0.2161], ["C", "2i", 0.2527, 0.2318, 0.4431], ["C", "2i", 0.2694, 0.3776, 0.4749], ["C", "2i", 0.3101, 0.9814, 0.8319], ["C", "2i", 0.3412, 0.7816, 0.3441], ["H", "2i", -0.0034, 0.4243, 0.7933], ["H", "2i", 0.1294, 0.0414, 0.5134], ["H", "2i", 0.1855, 0.4254, -0.0001], ["H", "2i", 0.1857, 0.5617, 0.6244], ["H", "2i", 0.2478, 0.6482, 0.2043], ["H", "2i", 0.2791, 0.7433, 0.4518], ["H", "2i", 0.2628, 0.1123, 0.8255], ["H", "2i", 0.2987, 0.8235, 0.1126], ["H", "2i", 0.3245, 0.1779, 0.345], ["H", "2i", 0.3401, 0.2443, 0.0535], ["H", "2i", 0.3513, 0.903, 0.345], ["H", "2i", 0.3562, 0.4365, 0.4027], ["H", "2i", 0.473, 0.7038, 0.3299], ["O", "2i", 0.4625, 0.9184, 0.8516], ["N", "2i", 0.0556, 0.8568, 0.2355], ["N", "2i", 0.0776, 0.6618, 0.9017], ["N", "2i", 0.1306, 0.0864, 0.1447], ["N", "2i", 0.2156, 0.31, 0.0453], ["Cl", "2i", 0.4082, 0.6062, 0.8531]], "relaxed_in": "r²SCAN+rVV10", "starting_structure": "a measured one from the Crystallography Open Database"}, "ground_state": {"method": "r²SCAN+rVV10", "program": "dft", "energy_above_hull_meV_per_atom": 241, "magnetic_order": "none"}, "notes_on_the_results": {"notes": ["The valence band comes within 0.02 eV of its top at the zone-boundary point k = (0, 0.5, 0.5) too.", "Holes, whose edge lies at Γ: 3.27 mₑ at 2° from a, 16.6 at 9° from [01−1] and 240 at 16° from [011], with a harmonic mean of 8.09. Their band comes within 0.02 eV of that edge at the zone-boundary point k = (0, 0.5, 0.5), where the gap counts as direct. Their density-of-states mass, with all bands and valleys, is 8.77 mₑ. At the edge's own wavevector, the next band lies 0.16 eV lower. Among the states within 0.1 eV of the edge, that vertical distance falls to about 0.12 eV."], "on_the_method": {"known_error": "We have no test on crystals of molecules or on bands as narrow as its electrons' and holes', whose masses depend strongly on the functional, and whose real carriers often hop as small polarons."}}, "run_times": {"this_property": ["r²SCAN+rVV10 single point with band energies, 5 runs (64 atoms, 3×3×3 k-mesh): from 10 s (bands at 1 k-point) to 74 s (bands at 269 k-points) on 16 vCPUs, summing to 2.7 min.", "BoltzTraP2, band interpolation and Boltzmann transport (64 atoms, 6 bands, 283 irreducible k-points): 5 s on 4 vCPUs (AMD EPYC).", "Together these used 44 vCPU-minutes."]}}